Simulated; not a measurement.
{"formula": "K2ZnSnF6", "space_group": "R-3", "property": "relaxed structure and formation energy", "method": {"name": "r²SCAN", "program": "dft", "known_error": "On oxides and halides in our tests, it missed measured formation enthalpies by 0.07 eV per atom and volumes by 1% on average. Its competing phases and elements may have used any of our builds. Put on one zero, their energies agreed within 0.13 meV per atom in nine of ten, but about one magnetic run in fifty ended in another state."}, "notes": ["A learned potential took the relaxation's first steps, and DFT finished it. No distortion of lower symmetry was looked for, except any that an order of spins or orbitals brings, so the crystal may be unstable against one.", "The values with spin–orbit coupling rest on a further run, with no atom moved. All the others leave it out.", "The hull is built from a list of measured and predicted phases of these elements, in the same method. Most of those were relaxed by a learned potential and then loosely by DFT, which in a few left the potential's cell as it was.", "The formation energy is relative to bcc K, hcp Zn, grey Sn and F₂ molecules.", "Our list of phases has no other structure of this formula, so none was compared.", "The gap of a halide in r²SCAN is typically 25 to 35% too narrow, by our tests."], "values": {"formation_energy_eV_per_atom": -2.675, "energy_above_hull_meV_per_atom": 99, "cohesive_energy_eV_per_atom": 3.85, "band_gap_eV": 3.48, "gap_is_direct": false, "least_direct_gap_eV": 4.08, "density_g_per_cm3": 3.91, "volume_Å3_per_atom": 15.99, "magnetic_order": "none", "formation_energy_with_spin_orbit_eV_per_atom": -2.671, "band_gap_with_spin_orbit_eV": 3.45, "least_direct_gap_with_spin_orbit_eV": 4.04, "dimensions_of_bonding": 3, "is_polar": false, "nearest_neighbours_Å": {"Zn–F": 2.04, "Sn–F": 2.36, "K–F": 2.68}, "neighbours": {"K": "9 F (3 at 2.68, 3 at 2.90 and 3 at 3.18 Å) [3 more F at 3.52 Å]", "Zn": "6 F at 2.04 Å [ZnF₆ octahedron]", "Sn": "6 F at 2.36 Å [SnF₆ octahedron, angles 86 to 94°]", "F": "1 Zn at 2.04 Å, 1 Sn at 2.36 Å (Zn–F–Sn 158°) and 3 K (1 at 2.68, 1 at 2.90 and 1 at 3.18 Å)"}, "shortest_distances_of_other_pairs_Å": {"K–Zn": 3.53, "K–Sn": 3.72}, "lowest_mixture_of_other_formulas": [{"formula": "KSnF3", "space_group": "P-1", "share_of_atoms": 0.5, "formation_energy_eV_per_atom": -2.711, "structure_is_from": "the Materials Project"}, {"formula": "KZnF3", "space_group": "Pm-3m", "share_of_atoms": 0.5, "formation_energy_eV_per_atom": -2.836, "structure_is_from": "the Materials Project"}], "energy_above_that_mixture_meV_per_atom": 99}, "structure": {"cell": {"a": 6.179, "c": 14.51}, "sites": [["K", "6c", 0, 0, 0.2433], ["Zn", "3a", 0, 0, 0], ["Sn", "3b", 0, 0, 0.5], ["F", "18f", 0.0314, 0.4474, 0.747]], "relaxed_in": "r²SCAN", "before_relaxation": {"source": "a calculated one from the Alexandria database", "space_group": "R-3", "cell": {"a": 6.26, "c": 14.872}, "sites": [["K", "6c", 0, 0, 0.2437], ["Zn", "3a", 0, 0, 0], ["Sn", "3b", 0, 0, 0.5], ["F", "18f", 0.0284, 0.4465, 0.7467]]}}, "notes_on_the_results": {"notes": ["Through its 6 F, Zn shares corners with 6 Sn. Through its 6 F, Sn shares corners with 6 Zn. That count leaves out K.", "No moments survive from a start with parallel spins.", "The band gap is indirect, from the zone-boundary point k = (0, 0.5, 1) to the zone-boundary point k = (0, 0, 1.5). The least direct gap lies at a point near k = (0.14, −0.05, 1.48). Here k is in the reciprocal axes of the conventional cell."]}, "run_times": {"relaxation_and_ground_state": ["The learned potential PET-MAD, first guess at the structure, which DFT may not use (10 atoms): 12 s on 4 vCPUs (Intel Xeon).", "r²SCAN single point, 3 runs (10 atoms): from 6 s (50 k-points) to 14 s (4×4×4 k-mesh, spin-polarised) on 4 vCPUs (Intel Xeon), summing to 31 s.", "r²SCAN relaxation (10 atoms, 4×4×4 k-mesh, 5 steps): 16 s on 4 vCPUs (Intel Xeon).", "r²SCAN single point with band energies, 2 runs (10 atoms, 4×4×4 k-mesh): 10 s (bands at 48 k-points) and 15 s (bands at 80 k-points) on 4 vCPUs (Intel Xeon).", "r²SCAN+SOC single point with band energies (10 atoms, 50 k-points, bands at 10 k-points): 4 s on 16 vCPUs (AMD EPYC).", "Together these used 6.7 vCPU-minutes."]}}